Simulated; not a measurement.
{"formula": "RbY(TeO3)2", "space_group": "Pnma", "property": "an insulator's optical gap, which is its quasiparticle gap less the exciton's binding", "method": {"name": "G₀W₀ with the Bethe–Salpeter equation, starting from the crystal as relaxed in r²SCAN", "program": "dft", "as_run": ["Optical gap by G₀W₀ and the Bethe–Salpeter equation, in the DFT code, from r²SCAN's states on its structure from r²SCAN. Spin–orbit coupling, phonons and the ions' screening are left out."], "by_quantity": ["optical gap: G₀W₀ and the Bethe–Salpeter equation, for the lowest exciton, which may be dark or indirect"], "in_general": "The lowest singlet exciton's binding energy is taken off G₀W₀'s gap from r²SCAN, which copper can make 1 eV too low. Spin–orbit coupling, phonons and the ions' screening are left out. The result missed 45 measured optical gaps above 3 eV by 0.4 eV on average, against HSE06's 0.8. It was 0.3 eV too high in d⁰ and f⁰ oxides under 5 eV, probably partly because our basis is incomplete, and averaged 0.3 too low above 5 eV. The DFT code calculates the quasiparticle levels and solves the equation. Our own scripts extrapolate both in k-points and basis, subtract the binding from the gap, and use the Wannier–Mott formula for an exciton that is too wide.", "caveats": ["No parameter was fitted to measurement, but r²SCAN is G₀W₀'s usual start here because it came nearest to measured gaps in tests, which may have included this crystal."]}, "notes": ["Optical gap by G₀W₀ and the Bethe–Salpeter equation, in the DFT code, from r²SCAN's states on its structure from r²SCAN. Spin–orbit coupling, phonons and the ions' screening are left out."], "caution": "Some of these results are doubtful; see the notes after them.", "structure": {"cell": {"a": 13.821, "b": 6.062, "c": 8.679}, "sites": [["Rb", "4c", 0.1338, 0.25, 0.0045], ["Y", "4c", 0.4073, 0.25, 0.7875], ["Te", "4c", 0.1954, 0.25, 0.506], ["Te", "4c", 0.4232, 0.25, 0.2165], ["O", "4c", 0.3273, 0.25, 0.5571], ["O", "4c", 0.4778, 0.25, 0.0203], ["O", "8d", 0.0081, 0.5143, 0.8003], ["O", "8d", 0.1985, 0.0131, 0.3691]], "relaxed_in": "r²SCAN", "starting_structure": "a measured one from the Crystallography Open Database"}, "values": {"optical_gap_by_G₀W₀_and_the_Bethe–Salpeter_equation_in_eV": 4.51, "energy_of_the_lowest_direct_exciton_by_G₀W₀_and_the_Bethe–Salpeter_equation_in_eV": 4.51, "excess_of_the_least_direct_gap_over_the_band_gap_by_G₀W₀_before_the_exciton_in_eV": 0, "binding_energy_of_the_exciton_that_the_optical_gap_counts_in_eV": 0.86, "band_gap_by_G₀W₀_before_the_exciton_in_eV": 5.37, "is_found_to_have_a_dark_or_weak_lowest_exciton_with_no_bright_line_within_0.4_eV_(counted_as_no_if_its_brightness_isn't_calculated)": false}, "notes_on_the_results": {"notes": ["Band gap by G₀W₀: 5.37 eV, direct, at Γ.", "On r²SCAN's bands, all moved by one shift, the equation binds the lowest singlet exciton by 0.89 eV below the least direct gap, with an electronic permittivity of 3.06 in the random-phase approximation, after numerical corrections to the 0.84 and 0.81 eV that meshes of 8 and 30 k-points give. On G₀W₀'s own levels, by a run on a coarse mesh, that becomes 0.86 eV.", "The lowest singlet is dark, with an oscillator strength under 0.0001 per nm³. It sets the optical gap all the same, since it can still absorb a little, by itself or with a phonon. Where the first bright line lies isn't settled.", "Optical gap: 4.51 eV, with a numerical error of about 0.09 eV.", "Spin–orbit coupling changes r²SCAN's gap by under 0.02 eV, which isn't included."], "on_the_method": {"uncertainty_of_the_calculation": {"optical gap": "0.09 eV"}}}, "run_times": {"this_calculation": ["G₀W₀@r²SCAN quasiparticle energies with their ground state, 3 runs (40 atoms): from 34 s (2 k-points, 1,827 bands, 100 eV screening cutoff) to 57 s (4 k-points, 1,827 bands, 100 eV screening cutoff) on 16 vCPUs, summing to 2.3 min.", "G₀W₀@r²SCAN quasiparticle energies with their ground state, 3 runs (40 atoms): from 46 s (8 k-points, 1,827 bands, 100 eV screening cutoff) to 4.9 min (2 k-points, 7,099 bands, 260 eV screening cutoff) on 60 vCPUs (AMD EPYC), summing to 7.3 min.", "r²SCAN single point with band energies (40 atoms, 12 k-points, bands at 2 k-points): 33 s on 4 vCPUs (Intel Xeon).", "r²SCAN single point with band energies, 2 runs (40 atoms, 60 k-points): 14 s (bands at 9 k-points) and 28 s (bands at 53 k-points) on 16 vCPUs (AMD EPYC).", "r²SCAN DFPT permittivity and Born charges with their ground state (40 atoms, 16 k-points, 72-point k-mesh for the field's response in a reduced basis): 7.5 min on 16 vCPUs (AMD EPYC).", "BSE@r²SCAN singlet and triplet excitons with their ground state and RPA screening, 3 runs (40 atoms, 53 valence and 12 conduction bands, 584 empty bands in the screening, 50 eV screening cutoff): from 2.0 min (8 k-points) to 12 min (30 k-points) on 16 vCPUs, summing to 19 min.", "BSE@r²SCAN singlet and triplet excitons with their ground state and RPA screening (40 atoms, 8 k-points, 92 valence and 47 conduction bands, 1,906 empty bands in the screening, 110 eV screening cutoff): 8.9 min on 32 vCPUs (AMD EPYC).", "BSE@G₀W₀@r²SCAN singlet exciton with its quasiparticle energies and ground state (40 atoms, 8 k-points, 53 valence and 12 conduction bands, 1,651 empty bands in the screening, 100 eV screening cutoff): 24 min on 16 vCPUs (AMD EPYC).", "r²SCAN+SOC single point with band energies (40 atoms, 12 k-points, with a search for the band edges over many further k-points): 31 s on 16 vCPUs (AMD EPYC).", "Together these used 26 vCPU-hours."]}}